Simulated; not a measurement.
{"conductor": "TiN (rock salt)", "boundary": "Σ59 (7-13)[11-2] symmetric tilt boundary", "disorientation_deg": 46.0, "series": ["The resistance of grain boundaries in TiN (rock salt): symmetric tilt about [11-2]", "The resistance of the Σ59 (7-13)[11-2] symmetric tilt boundary in cubic conductors"], "method": "Landauer transmission at zero bias between two semi-infinite perfect crystals, from plane-wave PAW DFT in our DFT code, in r²SCAN, PBEsol and LAK (the meta-GGA of Lebeda, Aschebrock and Kümmel), all on one structure. The junction's potential comes from a slab of 174 atoms, with about 15 Å or more of each crystal, k-points that span 57 Å or more, Fermi–Dirac occupations at 300 K and no search for lower electronic states. Each crystal's potential comes from a bulk run of its own. The plane waves fade out smoothly around 510 eV in r²SCAN, 480 eV in PBEsol and 570 eV in LAK. The conductance per area, G, is averaged over the electrons' energies at 300 K, with the atoms at rest, and is summed over 419 inequivalent k-points in r²SCAN, which the program refined. With G₁ and G₂ the perfect crystals' ballistic conductances, the specific resistance is 1/G − (1/G₁ + 1/G₂)/2, a formula that takes the arriving electrons' directions to be randomised. 1 fΩ m² is 10⁻¹⁵ Ω m². In r²SCAN, PBEsol and LAK we left out the program's second self-consistent run, at 300 K and on refined k-points.", "structure_found_by": "The clean boundary is flat, ordered and at 0 K. 346 trials on interatomic potentials, ranked by the learned potential PET-MAD, proposed its forms, at the crystal's own composition. r²SCAN relaxed the best in a periodic bicrystal, whose boundaries are about 13 Å apart, and this is the lowest that ended soundly, or the simplest that ties with it. It was then set between two perfect crystals at r²SCAN's lattice, which were held at the offset of that bicrystal's grains, and r²SCAN relaxed the 19 Å between them again, in a slab with about 7 Å or more of each.", "tests": "On 15 ordered grain boundaries in 11 conductors, 25 Å of each crystal in the slab changed the resistance by at most 0.5%. Relaxing a region about 10 Å thicker around each of those boundaries changed its resistance by at most 2%. As a second code, SIESTA with TBtrans repeated 200 of our smaller ordered boundaries in PBEsol, on the same structures and by the same formula. Of those, 95 had a guest, and 183 were drawn at random. It gave no result on 2 more. Our DFT code's whole resistance differed from SIESTA's by a median 1.3%, and by at most 20%.", "lab_check": "We found no usable measurement of the resistance of a boundary or fault in such a compound. On elemental metals' clean boundaries this method missed its lab check, as in earlier studies, since real polycrystals resisted up to several times as much.", "doubts": ["Some of these results are doubtful; see the notes after them."], "results": {"r²SCAN": {"specific_resistance_fOhm_m2": 1.37, "conductance_per_fOhm_m2": 0.457, "perfect_crystal's_ballistic_conductance_per_fOhm_m2": 1.22, "percent_of_channels_reflected": 62.6, "program's_estimate_of_the_k_sum's_error_in_the_conductance_percent": 0.7}, "PBEsol": {"specific_resistance_fOhm_m2": 1.34, "conductance_per_fOhm_m2": 0.463, "perfect_crystal's_ballistic_conductance_per_fOhm_m2": 1.22, "percent_of_channels_reflected": 62.0, "program's_estimate_of_the_k_sum's_error_in_the_conductance_percent": 0.8}, "LAK": {"specific_resistance_fOhm_m2": 1.38, "conductance_per_fOhm_m2": 0.4553, "perfect_crystal's_ballistic_conductance_per_fOhm_m2": 1.22, "percent_of_channels_reflected": 62.8, "program's_estimate_of_the_k_sum's_error_in_the_conductance_percent": 0.7}}, "range_across_methods_as_percent_of_their_mean": 3.0, "resistivity_that_one_such_boundary_across_a_line_every_10_nm_would_add_uOhm_cm": {"r²SCAN": 13.7, "PBEsol": 13.4, "LAK": 13.8}, "copper_calculated_likewise": {"boundary": "Σ5 (210)[001] symmetric tilt boundary", "specific_resistance_fOhm_m2": {"r²SCAN": 0.142, "PBEsol": 0.14, "LAK": 0.146}, "this_boundary's_over_that": {"r²SCAN": 9.6, "PBEsol": 9.6, "LAK": 9.5}}, "the_boundary": {"about": "In r²SCAN, for the clean boundary in the periodic bicrystal. A bond joins unlike atoms within 2.64 Å. An atom is disturbed if its neighbours lie, as a root mean square, over a tenth of the shortest bond from their places in either grain.", "lattice_constants_A": [4.232, 4.232, 4.232], "energy_J_m2": 2.376, "excess_volume_A3_per_A2": 0.65, "repeat's_area_A2": 34.4, "the_boundary's_plane_is": "no mirror or glide plane", "disturbed_atoms_per_nm2": 58.1, "net_bonds_missing_per_nm2": 20.4, "shortest_distances_A": {"bicrystal": {"N–N": 2.56, "N–Ti": 1.96, "Ti–Ti": 2.8}, "bulk": {"N–N": 2.99, "N–Ti": 2.12, "Ti–Ti": 2.99}}}, "its_electrons": {"method": "r²SCAN", "percent_reflected_at_0.15_eV_below_the_Fermi_level_at_it_and_0.15_eV_above": [63, 63, 63], "least_and_most_Bader_charge_e": {"between_the_crystals": {"Ti": [1.51, 1.92], "N": [-1.86, -1.58]}, "in_the_lower_crystal": {"N": -1.83, "Ti": 1.83}}}, "structure": {"repeat_in_the_plane_A": [[5.1833, 0.0, 0.0], [0.8639, 6.6357, 0.0]], "lower_crystal": {"fills_the_heights_below_A": 3.38, "vectors_A": [[-5.1833, 0.0, 0.0], [-0.8639, -6.6357, 0.0], [-0.8639, 2.8117, 0.551]], "atoms_A": [["Ti", 1.674, 3.911, 6.272], ["N", 1.674, 6.61, 8.752]]}, "atoms_between_A": [["Ti", 2.548, 3.123, 3.536], ["N", 1.672, 1.207, 3.78], ["Ti", 1.674, 5.929, 4.059], ["N", 0.811, 4.021, 4.343], ["Ti", 5.141, 2.108, 4.628], ["N", 4.271, 0.199, 4.904], ["Ti", 4.267, 4.92, 5.167], ["N", 3.401, 3.01, 5.453], ["Ti", 2.528, 1.099, 5.694], ["N", 2.541, 5.822, 5.999], ["Ti", 1.665, 3.917, 6.283], ["N", 0.809, 2.002, 6.538], ["Ti", 5.139, 0.092, 6.858], ["N", 5.14, 4.801, 7.1], ["Ti", 4.254, 2.888, 7.359], ["N", 3.406, 0.985, 7.656], ["Ti", 3.444, 5.698, 7.912], ["N", 2.55, 3.799, 8.206], ["Ti", 1.682, 1.884, 8.432], ["N", 1.671, 6.608, 8.743], ["Ti", 0.798, 4.667, 9.042], ["N", 5.145, 2.783, 9.324], ["Ti", 4.272, 0.924, 9.684], ["N", 4.294, 5.61, 9.88], ["Ti", 3.368, 3.646, 10.205], ["N", 2.515, 1.761, 10.351], ["Ti", 2.56, 6.501, 10.489], ["N", 1.733, 4.573, 11.032], ["Ti", 0.854, 2.637, 11.325], ["N", 5.205, 0.726, 11.524], ["Ti", 5.289, 5.437, 11.721], ["N", 4.348, 3.682, 11.924], ["Ti", 2.877, 4.159, 13.174], ["Ti", 1.089, 0.53, 13.197], ["N", 1.85, 2.367, 13.229], ["N", 3.618, 6.173, 13.658], ["Ti", 3.509, 1.533, 14.202], ["N", 4.343, 3.404, 14.47], ["Ti", 5.194, 5.281, 14.7], ["N", 0.081, 0.595, 14.895], ["Ti", 0.884, 2.574, 15.165], ["N", 1.781, 4.42, 15.429], ["Ti", 2.627, 6.268, 15.762], ["N", 2.652, 1.596, 15.997], ["Ti", 3.466, 3.536, 16.309], ["N", 4.377, 5.433, 16.568], ["Ti", 4.415, 0.708, 16.819], ["N", 5.232, 2.618, 17.121], ["Ti", 0.905, 4.51, 17.416], ["N", 1.785, 6.434, 17.675], ["Ti", 1.809, 1.711, 17.926], ["N", 2.637, 3.627, 18.243], ["Ti", 3.506, 5.541, 18.478], ["N", 3.515, 0.813, 18.768], ["Ti", 4.369, 2.723, 19.064], ["N", 5.234, 4.639, 19.326], ["Ti", 0.908, 6.557, 19.604], ["N", 0.923, 1.826, 19.864], ["Ti", 1.782, 3.736, 20.163], ["N", 2.647, 5.65, 20.416], ["Ti", 2.639, 0.924, 20.717], ["N", 3.512, 2.836, 20.978], ["Ti", 4.381, 4.749, 21.25], ["N", 4.376, 0.026, 21.528], ["Ti", 5.236, 1.934, 21.8], ["N", 0.918, 3.847, 22.089]], "upper_crystal": {"fills_the_heights_above_A": 22.215, "vectors_A": [[5.1833, 0.0, 0.0], [0.8639, 6.6357, 0.0], [0.8639, -2.8117, 0.551]], "atoms_A": [["Ti", 4.373, 2.725, 19.047], ["N", 4.373, 0.026, 21.526]]}}, "notes_on_the_results": {"doubts": ["In the transmission's longer slab r²SCAN leaves a force of 0.16 eV/Å on a relaxed atom."]}, "run_times": ["r²SCAN relaxation between two leads, in our DFT code (116 atoms): 213 s on 32 vCPUs (Intel Xeon).", "r²SCAN transmission in our DFT code (174 atoms): 1,237 s on 32 vCPUs (AMD EPYC).", "PBEsol transmission in our DFT code (174 atoms): 1,289 s on 32 vCPUs (Intel Xeon).", "LAK transmission in our DFT code (174 atoms): 3,616 s on 32 vCPUs (Intel Xeon)."]}